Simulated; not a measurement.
{"formula": "InAlN2", "space_group": "I-42d", "property": "point defect", "of": {"defect": "interstitial H"}, "method": {"name": "HSE06 supercell at one k-point, with the atoms held where r²SCAN left them after a search in PBEsol, and corrected for its size", "program": "VASP 6.6.1, with our DFT code for the band gap and the permittivities, and pydefect 0.10.1 for the correction", "known_error": "Hydrogen's levels were 0.09 eV from measured ones on average in eight semiconductors."}, "notes": ["Charges from +1 to −1 were calculated, in a supercell of 80 atoms whose images lie 10.3 Å apart. There, at one mean-value k-point, away from Γ, VASP relaxed ten defect structures with PBEsol, and then, with r²SCAN, the best at each charge that the defect held. A relaxation stops, often at its first step in the second functional, once it is predicted to gain under 4 meV more in the first or 8 meV in the second, and that gain is counted. One that runs out of steps may have up to 50 meV left. The size correction (after Kumagai and Oba) uses a static permittivity of 10.1 to 10.4 by axis.", "Only its likeliest places were calculated, so a lower one may have been missed. Only the nearest neighbours are listed, so longer bonds may be left out.", "The remaining notes are on the crystal's structure and ground state.", "The gap in r²SCAN is typically 20 to 30% too narrow, by our tests."], "caution": "Some of these results are doubtful; see the notes after them.", "structure": {"cell": {"a": 4.707, "c": 9.184}, "sites": [["In", "4a", 0, 0, 0], ["Al", "4b", 0, 0, 0.5], ["N", "8d", 0.2985, 0.25, 0.125]], "relaxed_in": "r²SCAN", "starting_structure": "a calculated one from the Alexandria database"}, "values": {"host_band_gap_eV": 2.54, "stable_charges": [1, 0], "transition_levels": [{"charges": "+1/0", "above_valence_band_eV": 2.51, "below_conduction_band_eV": 0.03, "kind": "shallow donor"}]}, "ground_state": {"method": "r²SCAN", "program": "our DFT code", "energy_above_hull_meV_per_atom": 35, "magnetic_order": "none"}, "notes_on_the_results": {"notes": ["VASP then ran HSE06 on two of the defect's structures and on the perfect cell, with the atoms held. Those are the states that were stable in r²SCAN or might become so, and the hybrid hasn't tested any other charge. The valence-band top is the perfect cell's highest level, moved by r²SCAN's step from its k-point to the true top, and the gap of 2.5 eV is HSE06's by our DFT code.", "As the Fermi level rises through the gap, the defect's charge goes from +1 to 0. (+1/0) is shallow: no deeper state of its electron was found, and a hydrogen-like model with a calculated band mass of 0.21 free-electron masses binds it by roughly 0.028 eV. No negative state was found to be stable in the gap.", "Counting from the valence-band top, the study from r²SCAN's energies, in the same gap, has (+1/0) shallow, about 0.028 eV from the conduction-band bottom by a hydrogen-like model.", "At a charge of +1, it has 1 N at 1.05 Å.", "In HSE06 some of the charge is in a band at a charge of 0, so that state is left out.", "These further numbers aren't settled. A state at a charge of 0 isn't counted, since some of the charge is in a band. If it is counted, then by HSE06's own states, at +1 and 0, (+1/0) lies 0.47 eV inside the conduction band. The energy of so spread an electron depends on the cell. At its one k-point, the perfect crystal's lowest empty level lies 0.80 eV above the conduction-band bottom, and the electron gains up to 0.13 eV by exchange with itself.", "A shallow level's depth isn't the hybrid's own, since the model takes its mass and permittivity from the study in r²SCAN. HSE06 often makes so wide a gap too narrow, by a few tenths of an eV or, in the widest, by over 2 eV, so levels may lie further from one edge or both than is given, and one just inside the true gap may be missed.", "The remaining notes are on the crystal's structure and ground state.", "Another structure of this formula, one from the Materials Project in space group Pna2_1, lies 22 meV per atom below the crystal."]}, "run_times": {"this_property": ["Our DFT code, r²SCAN single point (8 atoms, 5×5×5 k-mesh): 5 s on 4 vCPUs (AMD EPYC).", "Our DFT code, HSE06 single point (8 atoms, 5×5×5 k-mesh): 16 s on 16 vCPUs (AMD EPYC).", "Our DFT code, r²SCAN single point with band energies (8 atoms, 6×6×6 k-mesh, bands at 4 k-points): 7 s on 4 vCPUs (AMD EPYC).", "Our DFT code, r²SCAN DFPT Γ-point phonons, permittivity and Born charges with their ground state (8 atoms, 128 k-points, further k-points of its own for the field's response): 21 s on 16 vCPUs (AMD EPYC).", "pydefect, finite-size charge corrections, 11 runs: 2 s each on 4 vCPUs (AMD EPYC), summing to 22 s.", "Its runs, timed or not, include those on the perfect crystal, and the semilocal search for the defect's structures."]}}